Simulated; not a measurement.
{"material": "amorphous Ge₂₁As₁₈Te₄₇Se₁₄", "family": "selector and phase-change alloys", "design": {"base": "Te", "second": "Se", "second_percent": 14, "third": "Ge", "third_percent": 21, "fourth": "As", "fourth_percent": 18}, "nominal_atomic_percent": {"As": 18.0, "Ge": 21.0, "Se": 14.0, "Te": 47.0}, "method": "One cell of this glass, which learned potentials quenched from the melt and DFT then relaxed. One cell's values scatter about the glass's. The melts were cooled under a load, which was chosen to bring six trial glasses near their measured densities. So fast a quench leaves more disorder than a real glass has, and the composition may really crystallise or unmix. VASP then calculated the cells in r²SCAN+rVV10 at one k-point, without spin. A learned potential proposes how the ions follow a strain or a field, and directions in which it slides are pinned. That can leave one cell's modulus a fifth too high. The moduli are Voigt's averages, an upper bound. Neighbours are counted within 0.4 Å of the sum of their covalent radii but not across four-membered rings, and their means are over the atoms. The mean bond length averages each kind of bond's median. The formation energy is from the elements' crystals and molecules, with no correction. The electrons' responses are plain r²SCAN's. The spectrum is of independent electrons on a finer mesh, with the empty bands raised by HSE06's shift. Tauc's line is fitted where α is 100,000 to 400,000 per cm. The index is at 1550 nm, from that spectrum alone. The index leaves out the defects' absorption, below the Tauc gap or under 0.25 eV in r²SCAN. A nearly gapless cell's index can be a fifth from the others'.", "check_against_measurements": {"summary": "Against measurements on chalcogenide films and glasses, this method's mean error, and its root-mean-square error in a change, were: density 3% low and 4% (32 cases, and 1 with no value); Young's modulus 14% low and 20% (32 cases); index 7% high and 11% (18 cases); dielectric constant κ 4% high and 24% (8 cases, and 2 with no value); Tauc gap 22% low and 29% (27 cases). Over amorphous materials of all sorts, they were 1% high and 2% for 50 bond lengths, and 1% high and 13% for 53 coordination numbers. Between like materials the Tauc gap did no better than predicting no change. There were too few cases to judge dielectric constant κ. No formation energy or thermal conductivity was compared.", "properties": {"density": {"bar": "met", "least_change_taken_as_resolved": "10%"}, "Young's modulus": {"bar": "missed, with an error in a change of 20%, against a bar of 13% and 44% for predicting no change", "least_change_taken_as_resolved": "22%"}, "refractive index": {"bar": "missed, with an error in a change of 11%, against a bar of 3.5% and 22% for predicting no change", "least_change_taken_as_resolved": "13%"}, "mean bond length": {"bar": "missed, with an error in a change of 2.7% among films, against a bar of 2% and 22% for predicting no change", "least_change_taken_as_resolved": "4%"}, "mean coordination number": {"bar": "missed, with an error in a change of 13% (15% among films), against a bar of 10% and 69% for predicting no change", "least_change_taken_as_resolved": "17%"}}, "failed": {"Tauc gap, between like materials": "an error in a change of 29%, against a bar of 9% and 24% for predicting no change"}}, "atoms_in_the_cell": {"As": 18, "Ge": 21, "Se": 14, "Te": 47}, "density_g_per_cm3": 5.162, "youngs_modulus_gpa": 21.752, "mean_coordination": 2.62, "mean_bond_length_angstrom": 2.583, "formation_energy_ev_per_atom": 0.028, "refractive_index": 4.007, "tauc_gap_ev": 0.663, "bulk_modulus_gpa": 17.126, "shear_modulus_gpa": 8.442, "hse06_gap_between_levels_at_gamma_ev": 0.825, "failures": ["It gave no response to a field. Its ε∞ was very uneven or far too large, as a level in the gap can make it, and is left out."], "structure_from_the_learned_potential": {"cubic_cell_side_angstrom": 14.757, "positions_angstrom": {"As": [[10.188, 4.215, 8.23], [5.794, 1.856, 3.994], [10.115, 7.833, 10.11], [12.07, 0.614, 11.171], [8.969, 7.349, 1.975], [12.292, 9.436, 6.527], [6.583, 7.98, 13.833], [13.527, 7.374, 1.381], [3.368, 4.062, 6.621], [0.367, 11.751, 0.5], [10.15, 13.377, 1.701], [1.788, 2.573, 13.699], [9.91, 2.009, 9.306], [1.577, 8.981, 10.98], [2.48, 2.442, 4.865], [14.536, 8.135, 12.543], [4.491, 3.16, 11.646], [6.776, 3.475, 5.603]], "Ge": [[9.044, 8.134, 7.866], [13.608, 3.461, 10.432], [12.845, 10.402, 10.06], [11.76, 4.764, 0.54], [8.952, 14.226, 12.803], [3.541, 7.856, 5.942], [7.801, 2.55, 10.467], [4.674, 10.998, 7.257], [7.911, 10.978, 0.69], [1.62, 5.755, 14.446], [6.978, 14.564, 4.595], [5.927, 7.149, 5.835], [12.526, 12.593, 7.819], [9.125, 2.457, 2.738], [1.112, 0.599, 0.202], [10.481, 8.435, 0.328], [3.833, 11.638, 4.965], [4.301, 11.178, 11.102], [10.109, 5.324, 10.46], [2.73, 4.301, 10.288], [3.702, 7.678, 11.206]], "Se": [[3.364, 1.214, 12.453], [6.888, 2.353, 1.938], [10.971, 11.769, 9.469], [3.0, 14.681, 1.496], [0.853, 8.154, 0.027], [3.094, 9.289, 7.77], [7.806, 4.883, 11.057], [14.474, 11.434, 8.653], [3.97, 6.121, 9.423], [7.964, 1.663, 12.705], [5.517, 9.181, 10.699], [2.408, 10.676, 12.42], [1.978, 3.086, 8.378], [1.986, 6.011, 6.164]], "Te": [[9.345, 11.162, 2.882], [14.519, 9.272, 5.048], [5.821, 9.496, 1.114], [1.63, 13.065, 5.063], [4.34, 6.521, 13.453], [11.565, 13.862, 13.241], [10.598, 7.601, 5.788], [7.428, 10.384, 7.363], [12.338, 9.659, 1.732], [0.501, 5.312, 11.244], [6.99, 9.323, 4.868], [0.32, 13.526, 13.312], [10.233, 2.649, 0.411], [13.198, 10.436, 12.643], [9.296, 10.072, 13.44], [7.697, 5.889, 0.222], [5.834, 5.336, 4.009], [13.462, 0.793, 4.981], [5.543, 12.792, 12.697], [2.69, 5.273, 2.142], [12.811, 0.447, 7.775], [11.103, 5.987, 2.749], [5.625, 12.71, 3.315], [5.446, 2.035, 9.463], [12.629, 7.848, 9.44], [13.746, 0.961, 1.657], [2.89, 12.119, 1.143], [12.787, 4.138, 8.006], [11.689, 11.86, 5.476], [9.521, 0.092, 7.548], [7.166, 6.301, 7.947], [13.638, 12.955, 2.305], [2.623, 0.386, 6.567], [11.488, 3.213, 11.97], [14.256, 4.213, 1.029], [14.683, 1.144, 11.079], [11.431, 6.604, 13.433], [9.661, 0.073, 3.861], [3.71, 3.084, 0.761], [6.74, 14.394, 7.154], [7.72, 13.662, 0.414], [14.71, 3.193, 5.094], [14.704, 6.883, 3.706], [3.88, 12.714, 9.04], [7.762, 12.749, 11.009], [3.093, 9.372, 3.795], [9.318, 3.718, 5.012]]}}, "structure_relaxed_by_dft": {"cubic_cell_side_angstrom": 14.75, "positions_angstrom": {"As": [[10.127, 4.159, 8.288], [5.945, 2.047, 4.325], [10.3, 7.951, 10.101], [12.005, 0.467, 11.06], [8.748, 7.358, 1.82], [12.533, 9.448, 6.367], [6.498, 7.861, 13.565], [13.468, 7.407, 1.149], [3.402, 4.034, 6.614], [0.414, 11.707, 0.455], [9.993, 13.366, 1.751], [1.845, 2.649, 13.784], [9.859, 1.907, 9.329], [1.479, 9.165, 10.92], [2.504, 2.354, 4.936], [14.374, 8.104, 12.273], [4.515, 3.258, 11.571], [7.068, 3.643, 5.9]], "Ge": [[9.415, 8.072, 7.809], [13.633, 3.352, 10.412], [12.906, 10.604, 9.978], [11.591, 4.584, 0.497], [8.882, 14.171, 12.768], [3.57, 7.887, 6.048], [7.809, 2.563, 10.517], [4.779, 10.784, 7.75], [7.805, 10.863, 0.582], [1.55, 5.72, 14.481], [6.859, 14.549, 4.801], [6.002, 7.355, 6.065], [12.466, 12.686, 7.611], [9.26, 2.553, 2.981], [1.231, 0.578, 0.186], [10.331, 8.34, 0.16], [3.935, 11.629, 5.375], [4.095, 11.259, 11.302], [10.327, 5.344, 10.597], [2.787, 4.406, 10.211], [3.57, 7.797, 11.045]], "Se": [[3.169, 1.375, 12.201], [6.97, 2.422, 2.219], [10.959, 11.859, 9.354], [3.045, 14.62, 1.562], [0.759, 8.115, 14.716], [2.749, 9.336, 7.708], [7.953, 4.856, 11.204], [14.469, 11.686, 8.519], [3.936, 6.25, 9.266], [7.954, 1.646, 12.737], [5.398, 9.33, 10.691], [2.366, 10.467, 12.731], [1.875, 3.244, 8.344], [2.127, 5.948, 5.834]], "Te": [[9.196, 11.08, 2.798], [14.719, 9.246, 4.84], [5.71, 9.367, 0.846], [1.664, 12.977, 5.158], [4.153, 6.565, 13.291], [11.53, 13.707, 13.181], [10.934, 7.466, 5.74], [8.468, 10.471, 7.321], [12.191, 9.644, 1.487], [0.547, 5.106, 11.459], [7.113, 9.539, 5.124], [0.287, 13.515, 13.295], [10.293, 2.313, 0.559], [13.131, 10.48, 12.567], [9.137, 9.995, 13.254], [7.491, 5.794, 0.157], [6.263, 5.501, 4.222], [13.364, 0.957, 4.685], [5.413, 12.993, 12.733], [2.731, 5.206, 2.112], [12.585, 0.528, 7.49], [10.697, 5.821, 2.62], [5.459, 12.85, 3.446], [5.483, 2.036, 9.454], [12.84, 7.997, 9.479], [13.747, 0.967, 1.491], [2.984, 12.103, 1.002], [12.73, 4.215, 8.066], [11.788, 11.752, 5.282], [9.353, 0.067, 7.504], [7.26, 6.601, 8.187], [13.859, 12.972, 2.331], [2.366, 0.375, 6.726], [11.649, 2.929, 12.073], [14.131, 4.201, 1.019], [14.638, 0.926, 10.801], [11.297, 6.43, 13.345], [9.52, 14.727, 4.005], [3.878, 3.096, 0.72], [6.565, 14.141, 7.338], [7.623, 13.543, 0.381], [0.004, 3.258, 4.982], [14.555, 6.881, 3.497], [3.336, 12.584, 9.253], [7.579, 12.769, 10.972], [3.35, 9.433, 3.898], [9.678, 3.591, 5.545]]}}, "run_times": ["melt and quench on a learned NEP in LAMMPS, and an anneal on PET-MAD-S 1.6, 6 runs (100 atoms): 929 to 1,075 s each on 4 vCPUs (AMD EPYC).", "r²SCAN+rVV10 relaxation in VASP, 6 runs (100 atoms): 304 to 2,311 s each on 16 vCPUs (AMD EPYC, Intel Xeon).", "r²SCAN response to a field in VASP, 3 runs (100 atoms): 1,831 to 3,704 s each on 16 vCPUs (AMD EPYC).", "r²SCAN+rVV10 force constants in VASP, 3 runs (100 atoms): 512 to 805 s each on 16 vCPUs (AMD EPYC, Intel Xeon).", "r²SCAN+rVV10 elastic constants in VASP, 6 runs (100 atoms): 761 to 1,381 s each on 16 vCPUs (AMD EPYC).", "HSE06 levels in VASP, 4 runs (100 atoms): 181 to 335 s each on 16 vCPUs (AMD EPYC, Intel Xeon).", "r²SCAN optical spectrum in VASP, 4 runs (100 atoms): 472 to 809 s each on 16 vCPUs (AMD EPYC, Intel Xeon).", "r²SCAN response to a field in VASP, with no result: 129 s on 16 vCPUs (Intel Xeon)."]}